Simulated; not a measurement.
{"film": "Mo", "face": "Mo(110)", "precursor": "MoO2F2", "co_reactants": ["chd"], "abbreviations": {"chd": "1,3-cyclohexadiene, C6H8", "C6H6": "benzene, C6H6"}, "about": "A calculated cycle of thermal atomic layer deposition (ALD), in growth on one face of the film itself, so it says nothing of nucleation on another material. Its values are calculated, and use a measurement only where they say so. The precursor and the process may never have been tried, and volatility wasn't calculated. * marks an adsorbed species, (g) a gas and (s) a solid. Formulas show which atoms are joined, and no multiple bonds.", "caveat": "In rev-vdW-DF2's tests of this slab with Cl, CO and an adatom, a finer k-mesh than the energies' moved an energy of adsorption by up to 0.03 eV (1.5%), a wider cell (where the site was the same) by 0.02 eV (0.8%), and more held layers by 0.02 eV (0.9%), where the percentages are of those energies' mean size. ", "series": ["Thermal ALD on Mo(110) with chd, in which the metal's precursor changes", "Thermal ALD on Mo(110) from MoO2F2, in which the co-reactant changes", "Thermal ALD from MoO2F2 and chd, in which the film or its face changes"], "conditions": "MoO2F2 at 10 Pa for 2 s, then chd at 100 Pa for 10 s, each followed by 5 s in vacuum.", "method": {"slab": "The slab was cut from the crystal at rev-vdW-DF2's lattice (a = 3.149 Å), and is 6.7 Å thick, with its lowest 50% of atoms held.", "dft": "Plane-wave PAW DFT in our DFT code. Each adsorbed fragment and each step was calculated alone on a slab about 11 to 14 Å wide. Learned potentials proposed poses and paths, and rev-vdW-DF2 gave the structures and the adsorbates' harmonic vibrations. r²SCAN+rVV10, optB88-vdW and RPBE are single points on those. optB88-vdW is close kin to rev-vdW-DF2, so their agreement shows little. RPBE has no dispersion, and can leave a molecule unbound on those structures, which acts as a false barrier to its landing, so its kinetics means little for bulky precursors.", "network": "The steps were listed by rule: the loss of each ligand, the scissions of small fragments, chosen transfers of H and of ligands, and the ways to volatile products. A step outside that list may be faster. A metal complex or silane that any of our cycles doses is taken only in the pose in which it lands, even where a step makes it on the face. Some have a form that is lower by 0.2 to about 2 eV, so such a step can be far too slow. A larger ligand breaks down only by the one or two routes that a rough search with the learned potential PET-MAD found easiest, and takes H in one order. That choice matters: for one Ru precursor, adding other cycles' carbon fragments cut the growth 7 to 600 times, and the precursor's own deposition thousands of times.", "rates": "Harmonic transition-state theory, on the adsorbates' own modes less a saddle's lowest, with those under 50 cm⁻¹ raised to that, and ideal gases with their full entropy. There's no tunnelling, and equivalent paths count once. Diffusion and a molecule's landing in its adsorbed state are assumed to have no barrier. An atom joins or leaves a solid, with no barrier, as a bare adatom. On a flat face a lone one usually lies well above the solid, so the last ligand may leave more easily at a real step or island. A metal atom can also do so with one of the face's O, as at a kink, and in a further run with one halogen. Either can give etching, which may or may not be real. Where DFT's layers of a compound film's own elements, or of Al or Zn, gather into islands, atoms also pass straight between those and the solids, which can speed etching as well as growth, though a step's values are a lone adatom's. Other atoms first have to leave theirs.", "simulation": "Our own mean-field rate equations, with 15 sites a nm² and nothing fitted to measurements, ran from the clean face for up to 100 cycles. Residues can go on building up for thousands, so even a growth that isn't marked as still changing may later fall, or stop. By-products never return, one with a metal, Si or B but no C or H leaves no faster than its vapour pressure in that functional allows (where it isn't also a reactant, and the calculated solids and 100 Pa of O2 can make it up; RPBE's is often many powers of ten above the others', and can give false etching), and the face keeps its structure. In a cycle, residues stay on top and block the face, and a solid that their chemical potentials favour is only noted. The precursor was also run by itself, on the steps that all its cycles on this face share, and once more with its metal's carbides, nitrides, oxides and phosphides free to grow and one atomic layer of the film within reach. Any carbon of its own can also become graphite, with no barrier, in a third such run, and in no other. In those three its own O, and its N except on a nitride, are crowded as its other fragments are. No other solid has a surface of its own, so the model can miss the growth of an oxide that ends a real window. The cycles ended sooner only where they repeated exactly, or were very slow to integrate. Any others are marked as still changing if their deposit varied by over 5% plus 0.005 atoms a nm² in the last 30, unless they swing. A swing's mean can depend on the time steps. Bare foreign adatoms that are under 1e-20 a site name no solid, unless the face also holds islands of them, or bare carbon chains.", "crowding": "A fragment's binding weakens as in DFT's layers of it, or of one with the same two or more atoms other than H, and steeply beyond the densest, which a small cell can make too sharp for a large ligand. Any other, and NH3, is raised by the layer's spreading pressure times its van der Waals footprint, and if it's volatile by at most its binding. Any attraction in DFT's layers is left out, unless single atoms gather into islands. A gas with a calculated vapour pressure counts as volatile above 1e-4 Pa, a sharp switch that can itself start or stop the growth. Only this cycle's own layers lend their curves, so another cycle on this face may crowd the same fragment differently. A molecule that may lie on top of the layer takes almost no room, so one that evaporates slowly can pile up past a layer. A metal complex's saddle is raised as its reactants are, and any other by the mean of its two sides. There are no hydrogen bonds between unlike species, so NH3 and H2O are hindered too much. In 5678 of our rev-vdW-DF2 calculations of a fragment or a saddle in a layer of another, made after this rule was chosen, the mean rise was 0.52 eV, and 0.80 eV by this rule, whose mean error was 0.50 eV (77% of the rises' mean size). 40% of those layers were of O, CO, Cl or F, and 75% on pure metals. A full layer can jam, since a step's products need their whole size in it, which can give a false lack of growth. Growth can be very sensitive to those sizes: making one residue 7% smaller cut one cycle's a hundredfold, and giving fragments that differ only in H their own sizes, in place of one, moved some onsets by over 200 K, in several functionals alike. The model also assumes that H crowds only H, that bare metal atoms crowd only each other, that a co-reactant's own O, N, halogen, Si, B, Al or Zn species crowd only each other (but for O beside a halide or oxide precursor), and that all the rest crowd each other. In DFT's layers those groups do crowd each other. The assumption stands in for a real layer's defects and for reactions on top of it, so the groups' amounts can add up to more than a real face holds. One further run has a single group. Where a layer was calculated in two cells, and its lone fragment binds more strongly in the wider one than in the narrower, that gain is left out, as is any smaller repulsion."}, "checks_against_measurements": ["This model missed our pass mark against published processes (70% of each outcome right, and temperatures within 50 K, better than guessing their median and 75% in order). So did an earlier version, whose cases guided its changes. It ran at its own doses, on flat faces, and is fitted to no case, but wasn't built blind to any. Growth counted, self-limited or not, at any temperature that the paper tried, unless one foreign solid stayed favoured. The figures are rev-vdW-DF2's. Its new cases are too few for a pass. Of 6 processes that grew the metal, it grew it in 3, but all of those are just old cases with one more dose. In 6 that grew an oxide or a nitride, it grew no metal, but nothing else either. For 7 precursors, its temperatures of decomposition were a mean 219 K from the published ones (42% of the absolute temperature; +162 K with its sign), or 120 K (23%; +40 K) if their carbon can become graphite, against 85 K for guessing their median. Many of the published ones are only upper bounds, and one is disputed. On the old cases, which are no test of the changes, it grew the metal in 19 of the 24 that did (RPBE in 4, and rev-vdW-DF2 in 2 if every adsorbate crowds every other), and wrongly in 3 of the 11 that didn't. It was off by 78 K (16%; +58 K) in 18 lowest reported temperatures of growth, against 47 K for guessing, and by 267 K (50%; +255 K) in 8 of decomposition, or 126 K (24%; +37 K) with graphite, against 86 K. Temperatures outside 50 to 650 °C count as those ends, and without graphite 9 of the 15 precursors didn't decompose below 650 °C. Most of the processes that grew the metal burn the ligands of Ru, Rh or Ir, and none confirms the model's growth from a chloride, or of a silicide or an aluminide.", "Against the tabulated enthalpies of 26 whole reactions of 12 precursors (halides, carbonyls and RuO₄), for each molecule of precursor, the mean absolute error was 1.57 eV (47% of the mean size) in rev-vdW-DF2, 1.59 (47%) in r²SCAN+rVV10, 1.94 (57%) in optB88-vdW and 1.76 (52%) in RPBE. Every one was too far uphill in every method, so the methods' spread doesn't show this error. VASP repeated three of them in all but RPBE, and was a further 0.05 to 0.36 eV uphill (2% to 13% of the error). In rev-vdW-DF2, 93 differences between them of over 0.3 eV (5.1 on average) were 15% off, and 95% had the right sign. So rev-vdW-DF2 missed our pass mark (0.5 eV and 15%). For 3 that burn two precursors' ligands, the mean absolute error was 5.53 eV (8.9% of the mean size) in rev-vdW-DF2, 4.46 (7.1%) in r²SCAN+rVV10, 5.67 (9.1%) in optB88-vdW and 4.88 (7.8%) in RPBE. So rev-vdW-DF2 missed our pass mark (the same).", "Against 15 barriers of small molecules on Ru, Rh, Ir and NiAl, derived from measurements (three are those of functionals that match molecular beams, one of them RPBE), the mean absolute error was 0.41 eV (46% of the mean size) in rev-vdW-DF2, 0.50 (55%) in r²SCAN+rVV10, 0.35 (39%) in optB88-vdW and 0.16 (18%) in RPBE. On average rev-vdW-DF2 put the 7 from the gas 0.56 eV (77%) too low, the 5 splittings on the surface 0.29 eV (31%) too low and the 3 recombinations 0.28 eV (22%) too high. In rev-vdW-DF2, 29 differences between them of over 0.2 eV (0.87 on average) were 58% off, and 86% had the right sign. So rev-vdW-DF2 missed our pass mark (0.2 eV and 25%, with differences under 50% off and 85% right in sign). RPBE met it. Trends between faces are barely tested. No measured case had a halogen, a precursor or a large ligand, or was on Mo or a silicide.", "Against 9 binding energies of H, O and small molecules on Ru, Rh and Ir, derived from measurements, the mean absolute error was 0.33 eV (29% of the mean size) in rev-vdW-DF2, 0.49 (43%) in r²SCAN+rVV10, 0.33 (29%) in optB88-vdW and 0.29 (25%) in RPBE. In rev-vdW-DF2, all of them were too strong. RPBE's error is mostly that of NH₃ and two alkanes, which it binds too weakly or not at all. In rev-vdW-DF2, 7 differences between them of over 0.2 eV (0.61 on average) were 25% off, and 100% had the right sign. So rev-vdW-DF2 missed our pass mark (0.2 eV and 25%, with differences under 50% off and 85% right in sign). Trends between faces are barely tested. No measured case had a halogen, a precursor or a large ligand, or was on Mo or a compound."], "this_network": {"fragments": 106, "steps": {"with a saddle": 173, "with no saddle on their lowest proposed path": 2, "with an estimated top": 4, "dropped, since a fragment of theirs falls apart by itself": 1}, "layers": 11}, "how_steps_are_given": "Each functional's list is the reaction energy and the barrier (electronic, in eV), and log10 of the rate constant per second at 200, 300 and 400 °C. All are for the bare face, and count from reactants that lie apart, so crowding changes them. A rate is the constant times each reactant's coverage, and a landing's is for one site at its dose's pressure. The bonds and the prefactor are rev-vdW-DF2's, and the prefactor goes with the electronic barrier at 300 °C. The lists of fastest steps rank only scissions, chosen transfers and desorption, and not additions or most other reverse steps, which may be faster.", "cycle": {"simulation": "rev-vdW-DF2's at 400 °C", "outcome": "no growth of Mo, with solid MoO2 favoured", "route": "A closed route for one unit of film, which doesn't run at any useful rate. It's pieced together from the commonest steps in any of that simulation's cycles, with a preference for taking up a co-reactant and for ordinary by-products.", "net": {"reaction": "MoO2F2(g) + 1/2 chd(g) → Mo(s) + 1/3 C6H6(g) + CO2(g) + 2 HF(g)", "electronic energy, and free energy at 200, 300 and 400 °C with each gas at 1 bar, in eV": {"rev-vdW-DF2": [1.25, 0.13, -0.09, -0.32], "r²SCAN+rVV10": [1.28, 0.16, -0.07, -0.29], "optB88-vdW": [1.5, 0.37, 0.15, -0.08], "RPBE": [1.44, 0.32, 0.09, -0.14]}, "agreement": "The functionals disagree on the sign at 300 °C, where they differ by up to 0.24 eV.", "by_other_methods": {"about": "Enthalpy at 298 K, partly from measurement. The gases and the solid's free atoms are in each method, in Gaussians, with rev-vdW-DF2's vibrations. The atoms condense by their elements' measured enthalpies of sublimation (CRC Handbook, 2000), and a compound forms from its elements in rev-vdW-DF2. It has no spin–orbit coupling, whose lowering of a heavy atom would put deposition further downhill. No rate or simulation uses it. Against the tabulated enthalpies of 12 reductions of gaseous halides and oxides by H₂, the mean absolute error was 0.46 eV (20% of the mean size) in ωB97M-V, 0.55 (23%) in ωB97M(2) and 0.35 (15%) in CCSD(T). So ωB97M-V missed our pass mark (0.5 eV and 15%). On the 26 reactions by which the slabs' methods were checked, the mean absolute error was 0.72 eV (21% of the mean size) in ωB97M-V, 0.85 (25%) in ωB97M(2) and 0.32 (9.4%) in CCSD(T). On the 3 that burn ligands, the mean absolute error was 1.68 eV (2.7% of the mean size) in ωB97M-V, 1.68 (2.7%) in ωB97M(2) and 0.32 (2.1%) in CCSD(T) (on the 1 that gave a value). No scored case had Rh or Ir.", "enthalpy_at_25_°C_eV": {"CCSD(T)": -0.15, "ωB97M-V": -0.45, "ωB97M(2)": 0.33}}}, "doses": [{"dose": "MoO2F2", "sum": "MoO2F2(g) → Mo(s) + 2 F* + 2 O*", "steps": [{"step": "MoO2F2(g) → MoO2F2*", "rev-vdW-DF2": [-4.05, 0.0, 3.8, 3.8, 3.7], "r²SCAN+rVV10": [-4.54, 0.0, 3.8, 3.8, 3.7], "optB88-vdW": [-4.08, 0.0, 3.8, 3.8, 3.7], "RPBE": [-2.51, 0.0, 3.8, 3.8, 3.7]}, {"step": "MoO2F2* → MoO2F* + F*", "rev-vdW-DF2": [-0.27, 0.45, 8.3, 9.2, 9.7], "r²SCAN+rVV10": [-0.36, 0.43, 8.5, 9.3, 9.9], "optB88-vdW": [-0.27, 0.42, 8.7, 9.4, 10.0], "RPBE": [-0.16, 0.48, 8.0, 8.9, 9.5], "bonds_at_the_saddle": "Mo–F 2.96 Å", "log10_prefactor": 13.1}, {"step": "MoO2F* → MoOF* + O*", "rev-vdW-DF2": [-0.43, 0.25, 10.0, 10.4, 10.8], "r²SCAN+rVV10": [-0.43, 0.22, 10.3, 10.7, 11.0], "optB88-vdW": [-0.46, 0.22, 10.3, 10.7, 11.0], "RPBE": [-0.49, 0.2, 10.5, 10.9, 11.1], "bonds_at_the_saddle": "Mo–O 2.97 Å", "log10_prefactor": 12.6}, {"step": "MoOF* → MoF* + O*", "rev-vdW-DF2": [-0.1, 0.67, 5.5, 6.8, 7.6], "r²SCAN+rVV10": [-0.15, 0.67, 5.6, 6.8, 7.7], "optB88-vdW": [-0.11, 0.65, 5.8, 7.0, 7.9], "RPBE": [-0.21, 0.56, 6.7, 7.7, 8.5], "bonds_at_the_saddle": "Mo–O 3.62 Å", "log10_prefactor": 12.7}, {"step": "MoF* → Mo* + F*", "rev-vdW-DF2": [0.16, 0.58, 6.5, 7.6, 8.3], "r²SCAN+rVV10": [0.12, 0.62, 6.1, 7.2, 8.0], "optB88-vdW": [0.13, 0.55, 6.8, 7.8, 8.5], "RPBE": [0.41, 0.72, 5.0, 6.3, 7.3], "bonds_at_the_saddle": "Mo–F 2.80 Å", "log10_prefactor": 12.7}, {"step": "Mo* → Mo(s)", "reaction_energy_eV": {"rev-vdW-DF2": -1.12, "r²SCAN+rVV10": -1.18, "optB88-vdW": -1.03, "RPBE": -0.99}}]}, {"dose": "chd", "sum": "1/2 chd(g) + 2 F* + 2 O* → 1/3 C6H6(g) + CO2(g) + 2 HF(g)", "steps": [{"step": "chd(g) → chd*", "times": "1/2", "rev-vdW-DF2": [-2.67, 0.0, 5.0, 4.9, 4.9], "r²SCAN+rVV10": [-3.04, 0.0, 5.0, 4.9, 4.9], "optB88-vdW": [-2.45, 0.0, 5.0, 4.9, 4.9], "RPBE": [-1.0, 0.0, 5.0, 4.9, 4.9]}, {"step": "chd* → cyclo[CH2CHCHCHCHCH]* + H*", "times": "1/3", "rev-vdW-DF2": [-0.6, 0.24, 11.7, 12.0, 12.2], "r²SCAN+rVV10": [-0.64, 0.27, 11.3, 11.7, 11.9], "optB88-vdW": [-0.58, 0.27, 11.3, 11.7, 11.9], "RPBE": [-0.53, 0.29, 11.2, 11.5, 11.8], "bonds_at_the_saddle": "C–H 1.52 Å", "log10_prefactor": 14.1}, {"step": "chd* + O* → cyclo[CH(O)CH2CH2CHCHCH]*", "times": "1/6", "rev-vdW-DF2": [1.32, 1.68, -5.2, -2.0, 0.3], "r²SCAN+rVV10": [1.42, 1.81, -6.6, -3.1, -0.7], "optB88-vdW": [1.32, 1.61, -4.5, -1.4, 0.8], "RPBE": [1.32, 1.65, -4.9, -1.7, 0.5], "bonds_at_the_saddle": "O–C 1.81 Å", "log10_prefactor": 12.8}, {"step": "cyclo[CH(O)CH2CH2CHCHCH]* → cyclo[CH(O)CH2CHCHCHCH]* + H*", "times": "1/6", "rev-vdW-DF2": [-0.57, 0.22, 11.8, 12.0, 12.2], "r²SCAN+rVV10": [-0.68, 0.24, 11.6, 11.8, 12.0], "optB88-vdW": [-0.55, 0.26, 11.3, 11.6, 11.9], "RPBE": [-0.4, 0.29, 11.0, 11.4, 11.6], "bonds_at_the_saddle": "C–H 1.52 Å", "log10_prefactor": 13.9}, {"step": "cyclo[CH(O)CH2CHCHCHCH]* → cyclo[CCH2CH(O)CHCHCH]* + H*", "times": "1/6", "rev-vdW-DF2": [-0.39, 0.6, 8.1, 9.0, 9.6], "r²SCAN+rVV10": [-0.43, 0.65, 7.5, 8.5, 9.2], "optB88-vdW": [-0.35, 0.65, 7.5, 8.5, 9.3], "RPBE": [-0.35, 0.63, 7.7, 8.7, 9.4], "bonds_at_the_saddle": "C–H 1.60 Å", "log10_prefactor": 14.2}, {"step": "cyclo[CCH2CH(O)CHCHCH]* → cyclo[CCHCH(O)CHCHCH]* + H*", "times": "1/6", "rev-vdW-DF2": [-0.27, 0.46, 9.7, 10.3, 10.8], "r²SCAN+rVV10": [-0.27, 0.51, 9.2, 9.9, 10.4], "optB88-vdW": [-0.23, 0.54, 8.8, 9.6, 10.2], "RPBE": [-0.27, 0.46, 9.7, 10.3, 10.8], "bonds_at_the_saddle": "C–H 1.56 Å", "log10_prefactor": 14.4}, {"step": "cyclo[CCHCH(O)CHCHCH]* → cyclo[CCCH(O)CHCHCH]* + H*", "times": "1/6", "rev-vdW-DF2": [-0.09, 1.11, 2.7, 4.6, 5.9], "r²SCAN+rVV10": [-0.18, 1.14, 2.4, 4.4, 5.7], "optB88-vdW": [-0.05, 1.17, 2.1, 4.1, 5.5], "RPBE": [-0.04, 1.16, 2.2, 4.2, 5.6], "bonds_at_the_saddle": "C–H 1.49 Å", "log10_prefactor": 14.4}, {"step": "cyclo[CH2CHCHCHCHCH]* → C6H6* + H*", "times": "1/3", "rev-vdW-DF2": [-0.84, 0.1, 12.9, 13.0, 13.0], "r²SCAN+rVV10": [-0.87, 0.12, 12.7, 12.8, 12.9], "optB88-vdW": [-0.87, 0.12, 12.7, 12.8, 12.9], "RPBE": [-0.83, 0.11, 12.8, 12.9, 12.9], "bonds_at_the_saddle": "C–H 1.43 Å", "log10_prefactor": 13.8}, {"step": "cyclo[CCCH(O)CHCHCH]* → CHCHCHCCCHO*", "times": "1/6", "rev-vdW-DF2": [-0.7, 0.86, 5.1, 6.6, 7.6], "r²SCAN+rVV10": [-0.77, 0.92, 4.5, 6.1, 7.2], "optB88-vdW": [-0.74, 0.91, 4.6, 6.2, 7.3], "RPBE": [-0.74, 0.93, 4.4, 6.0, 7.1], "bonds_at_the_saddle": "C–C 1.95 Å", "log10_prefactor": 14.2}, {"step": "C6H6* → C6H6(g)", "times": "1/3", "rev-vdW-DF2": [2.52, 2.52, -10.3, -5.6, -2.4], "r²SCAN+rVV10": [2.8, 2.8, -13.3, -8.1, -4.5], "optB88-vdW": [2.33, 2.33, -8.3, -4.0, -1.0], "RPBE": [0.94, 0.94, 6.4, 8.2, 9.4], "log10_prefactor": 16.5}, {"step": "CHCHCHCCCHO* → CHCCCHO* + C2H2*", "times": "1/6", "rev-vdW-DF2": [-0.95, 0.42, 9.4, 10.0, 10.5], "r²SCAN+rVV10": [-1.11, 0.38, 9.8, 10.4, 10.8], "optB88-vdW": [-0.84, 0.55, 8.0, 8.9, 9.6], "RPBE": [-0.95, 0.51, 8.4, 9.2, 9.8], "bonds_at_the_saddle": "C–C 1.92 Å", "log10_prefactor": 13.7}, {"step": "CHCCCHO* → CCCHO* + CH*", "times": "1/6", "rev-vdW-DF2": [-0.43, 0.72, 5.7, 7.0, 7.9], "r²SCAN+rVV10": [-0.51, 0.74, 5.4, 6.7, 7.7], "optB88-vdW": [-0.47, 0.71, 5.7, 7.0, 7.9], "RPBE": [-0.49, 0.72, 5.6, 6.9, 7.8], "bonds_at_the_saddle": "C–C 1.97 Å", "log10_prefactor": 13.3}, {"step": "CCCHO* → HCO* + C2*", "times": "1/6", "rev-vdW-DF2": [-0.46, 0.86, 5.1, 6.6, 7.7], "r²SCAN+rVV10": [-0.54, 0.83, 5.5, 6.9, 7.9], "optB88-vdW": [-0.47, 0.89, 4.8, 6.4, 7.5], "RPBE": [-0.44, 0.94, 4.3, 6.0, 7.1], "bonds_at_the_saddle": "C–C 2.04 Å", "log10_prefactor": 14.2}, {"step": "C2H2* → 2 CH*", "times": "1/6", "rev-vdW-DF2": [-0.02, 1.07, 2.5, 4.4, 5.8], "r²SCAN+rVV10": [-0.13, 1.07, 2.5, 4.4, 5.8], "optB88-vdW": [-0.04, 1.06, 2.6, 4.5, 5.8], "RPBE": [-0.05, 1.07, 2.5, 4.4, 5.8], "bonds_at_the_saddle": "C–C 2.02 Å", "log10_prefactor": 13.8}, {"step": "C2* → 2 C*", "times": "1/6", "rev-vdW-DF2": [0.13, 1.78, -5.2, -2.0, 0.3], "r²SCAN+rVV10": [0.1, 1.82, -5.6, -2.3, 0.1], "optB88-vdW": [0.21, 1.78, -5.1, -1.9, 0.4], "RPBE": [0.35, 1.74, -4.7, -1.5, 0.7], "bonds_at_the_saddle": "C–C 2.06 Å", "log10_prefactor": 13.7}, {"step": "CH* + O* → HCO*", "times": "1/2", "rev-vdW-DF2": [1.84, 2.14, -9.7, -5.7, -2.9], "r²SCAN+rVV10": [2.01, 2.3, -11.4, -7.1, -4.1], "optB88-vdW": [1.86, 2.13, -9.7, -5.7, -2.9], "RPBE": [1.83, 2.15, -9.9, -5.8, -3.0], "bonds_at_the_saddle": "C–O 1.76 Å", "log10_prefactor": 13.1}, {"step": "HCO* → CO* + H*", "times": "2/3", "rev-vdW-DF2": [-0.12, 0.67, 7.5, 8.6, 9.4], "r²SCAN+rVV10": [-0.16, 0.69, 7.3, 8.4, 9.2], "optB88-vdW": [-0.1, 0.7, 7.2, 8.3, 9.2], "RPBE": [-0.27, 0.53, 9.0, 9.8, 10.4], "bonds_at_the_saddle": "C–H 1.42 Å", "log10_prefactor": 14.5}, {"step": "C* + O* → CO*", "times": "1/3", "rev-vdW-DF2": [1.73, 2.56, -13.8, -9.0, -5.7], "r²SCAN+rVV10": [1.88, 2.79, -16.1, -11.0, -7.4], "optB88-vdW": [1.71, 2.54, -13.5, -8.8, -5.5], "RPBE": [1.4, 2.42, -12.3, -7.8, -4.7], "bonds_at_the_saddle": "C–O 1.88 Å", "log10_prefactor": 13.5}, {"step": "CO* + O* → CO2*", "rev-vdW-DF2": [1.47, 1.74, -5.9, -2.7, -0.4], "r²SCAN+rVV10": [1.56, 1.86, -7.2, -3.8, -1.3], "optB88-vdW": [1.51, 1.76, -6.1, -2.8, -0.5], "RPBE": [1.58, 1.77, -6.2, -2.9, -0.6], "bonds_at_the_saddle": "C–O 1.66 Å", "log10_prefactor": 12.6}, {"step": "CO2* → CO2(g)", "rev-vdW-DF2": [1.55, 1.55, 0.1, 3.0, 5.0], "r²SCAN+rVV10": [1.77, 1.77, -2.2, 1.0, 3.3], "optB88-vdW": [1.54, 1.54, 0.2, 3.1, 5.1], "RPBE": [0.58, 0.58, 10.5, 11.6, 12.3], "log10_prefactor": 16.7}, {"step": "F* + H* → HF*", "times": "2", "rev-vdW-DF2": [1.68, 1.78, -4.8, -1.6, 0.7], "r²SCAN+rVV10": [1.88, 1.99, -7.1, -3.4, -0.9], "optB88-vdW": [1.73, 1.84, -5.5, -2.2, 0.2], "RPBE": [1.46, 1.62, -3.2, -0.2, 1.9], "bonds_at_the_saddle": "F–H 1.16 Å", "log10_prefactor": 14.1}, {"step": "HF* → HF(g)", "times": "2", "rev-vdW-DF2": [0.32, 0.32, 10.9, 11.4, 11.7], "r²SCAN+rVV10": [0.41, 0.41, 9.9, 10.6, 11.0], "optB88-vdW": [0.32, 0.32, 10.8, 11.3, 11.6], "RPBE": [0.05, 0.05, 13.0, 13.1, 13.1], "log10_prefactor": 14.2}]}]}, "competing_reactions": {"fastest_steps_of_each_reactant_and_ligand": {"MoO2F2*": [{"step": "MoO2F2* → MoOF2* + O*, with no saddle by assumption", "note": "Many starts of MoO2F2* fell apart as they relaxed on the learned potential PET-MAD, so the simulation lets it split and rejoin with no saddle, beside any path that has one. DFT didn't test that.", "reaction_energy_eV": {"rev-vdW-DF2": -0.38, "r²SCAN+rVV10": -0.44, "optB88-vdW": -0.4, "RPBE": -0.38}}, {"step": "MoO2F2* → MoOF2* + O*", "rev-vdW-DF2": [-0.38, 0.22, 10.5, 10.9, 11.2], "r²SCAN+rVV10": [-0.44, 0.19, 10.8, 11.2, 11.4], "optB88-vdW": [-0.4, 0.18, 10.9, 11.2, 11.4], "RPBE": [-0.38, 0.19, 10.8, 11.2, 11.4], "bonds_at_the_saddle": "Mo–O 2.65 Å", "log10_prefactor": 12.8}, {"step": "MoO2F2* → MoO2F* + F*", "values": "as above"}, {"step": "MoO2F2* → MoO2F2(g)", "rev-vdW-DF2": [4.05, 4.05, -24.8, -17.4, -12.2], "r²SCAN+rVV10": [4.54, 4.54, -30.0, -21.7, -15.9], "optB88-vdW": [4.08, 4.08, -25.1, -17.6, -12.4], "RPBE": [2.51, 2.51, -8.3, -3.8, -0.7], "log10_prefactor": 18.3}], "chd*": [{"step": "chd* → cyclo[CH2CHCHCHCHCH]* + H*", "values": "as above"}, {"step": "chd* → chd(g)", "rev-vdW-DF2": [2.67, 2.67, -10.8, -5.8, -2.3], "r²SCAN+rVV10": [3.04, 3.04, -14.8, -9.1, -5.1], "optB88-vdW": [2.45, 2.45, -8.4, -3.8, -0.6], "RPBE": [1.0, 1.0, 7.0, 8.9, 10.2], "log10_prefactor": 17.7}]}, "the_precursor_alone": {"about": "One dose and purge of the precursor on the clean face at 400 °C, in rev-vdW-DF2's simulation.", "gases_given_off_less_taken_up_per_nm2": {"MoO2F2(g)": -9.6, "MoOF4(g)": 4.5, "MoOF3(g)": 0.37, "MoF5(g)": 0.014}, "left_on_each_nm2": {"O*": 14}, "doubt": "For its gases to leave at 400 °C, the model's crowding has to weaken their binding: MoOF4's by at least 1.1 eV and MoOF3's by at least 1.5 eV. On a real face they may stay, or react in another way.", "one_of_its_routes": "MoO2F2(g) → 1/2 Mo(s) + 1/2 MoOF4(g) + 3/2 O*", "steps": [{"step": "MoO2F2(g) → MoO2F2*", "values": "as above"}, {"step": "MoO2F2* → MoOF2* + O*, with no saddle by assumption", "values": "as above"}, {"step": "MoOF2* → MoF2* + O*", "times": "1/2", "rev-vdW-DF2": [-0.71, 0.24, 9.9, 10.3, 10.6], "r²SCAN+rVV10": [-0.76, 0.24, 9.9, 10.4, 10.7], "optB88-vdW": [-0.73, 0.22, 10.1, 10.5, 10.8], "RPBE": [-0.63, 0.23, 10.0, 10.4, 10.7], "bonds_at_the_saddle": "Mo–O 2.72 Å", "log10_prefactor": 12.4}, {"step": "MoF2* → MoF* + F*", "times": "1/2", "rev-vdW-DF2": [0.3, 0.93, 4.0, 5.7, 6.9], "r²SCAN+rVV10": [0.25, 0.94, 3.9, 5.6, 6.8], "optB88-vdW": [0.3, 0.93, 4.0, 5.7, 7.0], "RPBE": [0.15, 0.79, 5.5, 6.9, 8.0], "bonds_at_the_saddle": "Mo–F 2.29 Å", "log10_prefactor": 13.9}, {"step": "MoF* → Mo* + F*", "times": "1/2", "values": "as above"}, {"step": "MoOF2* + F* → MoOF3*", "times": "1/2", "rev-vdW-DF2": [0.16, 0.6, 5.6, 6.7, 7.5], "r²SCAN+rVV10": [0.23, 0.61, 5.5, 6.6, 7.5], "optB88-vdW": [0.16, 0.58, 5.9, 6.9, 7.7], "RPBE": [0.0, 0.64, 5.2, 6.4, 7.2], "bonds_at_the_saddle": "Mo–F 2.38 Å", "log10_prefactor": 12.0}, {"step": "MoOF3* + F* → MoOF4*, with no saddle by assumption", "times": "1/2", "note": "Many starts of MoOF4* fell apart as they relaxed on the learned potential PET-MAD, so the simulation lets it split and rejoin with no saddle, beside any path that has one. DFT didn't test that.", "reaction_energy_eV": {"rev-vdW-DF2": 0.59, "r²SCAN+rVV10": 0.57, "optB88-vdW": 0.61, "RPBE": 0.79}}, {"step": "MoOF4* → MoOF4(g)", "times": "1/2", "rev-vdW-DF2": [3.61, 3.61, -20.1, -13.5, -8.9], "r²SCAN+rVV10": [4.19, 4.19, -26.3, -18.6, -13.3], "optB88-vdW": [3.7, 3.7, -21.1, -14.4, -9.7], "RPBE": [2.01, 2.01, -3.1, 0.5, 3.0], "log10_prefactor": 18.2}, {"step": "Mo* → Mo(s)", "times": "1/2", "values": "as above"}]}, "by_thermodynamics": {"about": "Each reactant's most favourable overall reaction by itself or with the film, whatever its rate, among the calculated solids and this network's gases, by rev-vdW-DF2's free energy at 300 °C.", "MoO2F2": {"reaction": "1/4 Mo(s) + MoO2F2(g) → 3/4 MoO2(s) + 1/2 MoOF4(g)", "electronic energy, and free energy at 200, 300 and 400 °C with each gas at 1 bar, in eV": {"rev-vdW-DF2": [-1.27, -0.66, -0.54, -0.43], "r²SCAN+rVV10": [-1.52, -0.92, -0.8, -0.68], "optB88-vdW": [-1.39, -0.78, -0.66, -0.55], "RPBE": [-0.26, 0.34, 0.46, 0.58]}, "agreement": "The functionals disagree on the sign at 300 °C, where they differ by up to 1.26 eV, or 205% of its mean size."}, "chd": {"reaction": "12 Mo(s) + chd(g) → 6 Mo2C(s) + 4 H2(g)", "electronic energy, and free energy at 200, 300 and 400 °C with each gas at 1 bar, in eV": {"rev-vdW-DF2": [-3.73, -6.25, -6.57, -6.91], "r²SCAN+rVV10": [-3.1, -5.63, -5.95, -6.29], "optB88-vdW": [-3.42, -5.94, -6.26, -6.61], "RPBE": [-1.94, -4.47, -4.79, -5.13]}, "agreement": "The functionals agree on the sign at 300 °C, where they differ by up to 1.78 eV, or 30% of its mean size."}}, "decomposition_in_the_gas": {"method": "Single points in Gaussian bases in our DFT code, on PBE0-D3(BJ) structures, for the single steps that a search with the learned potential OrbMol-v2 found likeliest. Saddles have transition-state theory's rates, and bonds that break without one a ceiling, from rejoining at every collision. The rates are for 10 Pa of the vapour in 100 Pa of N2, and are forward ones alone, so less is lost where the products rejoin. Surfaces, chains and routes of several steps aren't counted, and can be far faster. Against 5 measured rates of silanes' and aluminium alkyls' eliminations at high pressure, the rates were off by a mean factor of 18.1 in ωB97M-V, 19.8 in PBE0-D3(BJ) and 86.0 in r²SCAN-D4. As free-energy barriers, in ωB97M-V, 8 differences between them of over 0.2 eV (0.68 on average) were 29% off, and 100% had the right sign. So ωB97M-V missed our pass mark (tenfold, with differences under 50% off and 85% right in sign). No transition metal's rate was checked, nor the slowing at low pressure. These rates aren't in the simulation.", "MoO2F2": {"fastest_at_400_°C": "MoO2F2 → MoO2F + F", "log10 of a ceiling on the calculated channels' forward rate per second at 200, 300 and 400 °C": {"ωB97M-V": [-42.4, -32.4, -25.4], "PBE0-D3(BJ)": [-42.2, -32.2, -25.2], "r²SCAN-D4": [-44.9, -34.4, -27.0], "ωB97M(2)": [-42.9, -32.7, -25.7], "CCSD(T)": [-42.1, -32.1, -25.1]}}, "chd": {"fastest_at_400_°C": "chd → cyclo[CH2CHCHCHCHCH] + H", "doubts": ["A molecule with a ring or a multiple bond often falls apart fastest by a shift of hydrogen, a retro-ene step or its ring's opening, which the total lacks."], "log10 of a ceiling on the calculated channels' forward rate per second at 200, 300 and 400 °C": {"ωB97M-V": [-17.9, -11.9, -7.6], "PBE0-D3(BJ)": [-15.8, -10.2, -6.2], "r²SCAN-D4": [-14.8, -9.3, -5.4], "ωB97M(2)": [-18.4, -12.3, -7.9], "CCSD(T)": [-18.5, -12.3, -8.0]}}}}, "simulated_growth": {"about": "Simulated every 25 °C. Growth is the metal's atoms a nm² in the last cycle, and counts from 0.15. It's unlimited, as in chemical vapour deposition, if it's over 30 or if a dose of the precursor by itself still deposits over a quarter as much after 200 to 1,900 s of it, on the shared steps, which lack any traps or routes that this cycle's add. That deposit may then still be changing, by tenfold or more. What one reactant deposits otherwise is named at about that share, and etching is a net loss of the metal. Such rates assume an endless supply of gas. Self-limited growth needn't be saturated, since the cycle may clear the residues that stop a reactant by itself. A window is where growth is self-limited, the metal's share of the deposit is within 9 at.% of the film's, the precursor doesn't go on depositing with its residues, and no foreign solid is named. One is named only if it's favoured at the end of every dose (in unlimited growth, of the precursor's), among the elements and the incomplete set of compounds, nearly all binary, that were calculated. The face also has to hold over one atom a nm² of each of its foreign elements, even if only in whole ligands, so a solid may be favoured within a window too. Of several, the one that gains most for each of its atoms is named, though another may be more stable. All four functionals put every checked deposition from a halide, a carbonyl or RuO4 too far uphill, by about half of its enthalpy's mean size, so a lack of growth, or etching, may be false even where they agree.", "doubt": "Near or below the simulated amounts of O*, DFT's layers rebuild the face or react, so their saturation is unsure, and a real face may go on reacting.", "rev-vdW-DF2": {"outcomes": {"50 to 175 °C": "no growth of Mo", "200 °C": "no growth of Mo, with solid C favoured", "225 to 650 °C": "no growth of Mo, with solid MoO2 favoured"}, "°C": [100, 150, 200, 250, 300, 350, 400], "Mo in a cycle": [0, 0.0089, 0, 0, 0, 0, 0], "Mo from the precursor alone": [0, 0.013, 0, 0, 0, 0, 0], "at_400_°C_where_the_cycles_give_no_growth": {"left_on_each_nm2": {"O*": 14}}}, "r²SCAN+rVV10": {"outcomes": {"50 to 225 °C": "no growth of Mo", "250 to 650 °C": "no growth of Mo, with solid MoO2 favoured"}, "°C": [100, 150, 200, 250, 300, 350, 400], "Mo in a cycle": [0, 0, 0, 0, 0, 0, 0], "Mo from the precursor alone": [0, 0, 0.015, 0, 0, 0, 0], "at_400_°C_where_the_cycles_give_no_growth": {"left_on_each_nm2": {"O*": 14}}}, "optB88-vdW": {"outcomes": {"50 to 175 °C": "no growth of Mo", "200 to 650 °C": "no growth of Mo, with solid MoO2 favoured"}, "°C": [100, 150, 200, 250, 300, 350, 400], "Mo in a cycle": [0, 0.0056, 0, 0, 0, 0, 0], "Mo from the precursor alone": [0, 0.007, 0.0098, 0, 0, 0, 0], "at_400_°C_where_the_cycles_give_no_growth": {"left_on_each_nm2": {"O*": 14}}}, "RPBE": {"outcomes": {"50 to 525 °C": "no growth of Mo", "550 to 650 °C": "etching"}, "°C": [100, 150, 200, 250, 300, 350, 400], "Mo in a cycle": [0, 0, 0, 0, 0, 0, 0], "Mo from the precursor alone": [0.0082, 0, 0, 0, 0, 0, 0], "still_changing_in_the_last_cycle": "50 °C", "at_400_°C_where_the_cycles_give_no_growth": {"left_on_each_nm2": {"O*": 14}}}, "rev-vdW-DF2, if every adsorbate crowds every other": {"50 to 200 °C": "no growth of Mo", "225 to 650 °C": "no growth of Mo, with solid MoO2 favoured"}, "rev-vdW-DF2, if a metal atom can join or leave the film with one halogen, as at a kink": {"50 to 200 °C": "no growth of Mo", "225 to 575 °C": "no growth of Mo, with solid MoO2 favoured", "600 to 650 °C": "self-limited growth"}}, "one_simulated_cycle": {"about": "Cycle 100 of rev-vdW-DF2's simulation at 400 °C, on each nm². Only the largest amounts are given.", "doses": [{"dose": "MoO2F2", "gases_given_off_less_taken_up": {}, "left_after_its_purge": {"O*": 14}}, {"dose": "chd", "gases_given_off_less_taken_up": {}, "left_after_its_purge": {"O*": 14}}]}, "simulated_window_up_to_400_°C": {"rev-vdW-DF2": "none", "r²SCAN+rVV10": "none", "optB88-vdW": "none", "RPBE": "none", "agreement": "No functional has one.", "rev-vdW-DF2, if every adsorbate crowds every other": "none", "rev-vdW-DF2, if a metal atom can join or leave the film with one halogen, as at a kink": "none"}}